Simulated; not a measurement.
{"formula": "ScRu2", "space_group": "P6_3/mmc", "property": "vacancy", "of": {"defect": "Sc vacancy", "ends_as": "Ru on Sc's site beside a vacancy of Ru", "charge": 0}, "method": {"name": "r²SCAN supercell, relaxed in a fixed cell", "program": "dft", "known_error": "In 25 pure metals the vacancy's energy was 0.3 eV from the measured one on average and up to 1.1 eV off; no alloy or metallic compound was checked, and of magnetic compounds only two oxides, whose O vacancies were 0.3 and 0.9 eV too high."}, "notes": ["It is in a supercell of 48 atoms that repeats every 10.0 Å.", "In the compound the chemical potential of Sc is at most its element's, and wherever it is lower, the vacancy costs less by as much."], "structure": {"cell": {"a": 5.096, "c": 8.607}, "sites": [["Sc", "4f", "1/3", "2/3", 0.0682], ["Ru", "2a", 0, 0, 0], ["Ru", "6h", 0.828, 0.656, 0.25]], "relaxed_in": "r²SCAN", "starting_structure": "a calculated one from the Materials Project"}, "values": {"formation_energy_with_its_atom_put_in_its_element_eV": 3.94, "the_same_with_no_atom_moved_eV": 4.48, "element_as": "hcp Sc (space group P6_3/mmc, ferromagnetic in r²SCAN, unlike the real metal; the moments lower that metal by about 40 meV per Sc atom)", "change_of_net_moment_muB": 0.0}, "ground_state": {"method": "r²SCAN", "program": "dft", "energy_above_hull_meV_per_atom": 0, "magnetic_order": "none"}, "notes_on_the_results": {"notes": ["Relaxing moves the nearest atoms: 12 Ru by 0.01 to 2.85 Å inwards; 4 Sc by 0.12 Å inwards on average. One Ru atom moves into the empty site and leaves its own, so the defect is an antisite beside a vacancy of Ru. The distances that shorten by 0.4 Å or more, to under 3.6 Å, are 1 Ru–Sc from 5.96 to 3.02 Å, 3 Ru–Ru from 4.41 to 2.87 Å, 1 Ru–Ru from 5.10 to 2.84 Å, 1 Ru–Sc from 4.79 to 3.09 Å, 1 Ru–Ru from 5.74 to 2.94 Å, 1 Ru–Ru from 5.78 to 3.14 Å and 2 more, which may include new bonds.", "The final run's finer k-points lowered the vacancy's energy by 0.11 eV, which is included. A learned potential (PET-OMat) gave DFT its first guess, and found no other low minimum by pushing the atoms around this vacancy. The potential also relaxed nearby atoms of other elements into the empty site. Only its lowest result was a further starting structure for DFT, with one Ru moved in from 3.0 Å away. That led to the lowest form. A form with the site still empty could persist behind a barrier, which wasn't calculated. Such a search can miss a still lower form. Also relaxed: the same site from its first guess, 0.19 eV higher (its largest move is Sc's 0.21 Å)."]}, "run_times": {"this_property": ["The learned potential PET-OMat, relaxations of a supercell with a vacancy (47 atoms, 1 defect position): 28 s on 16 vCPUs (AMD EPYC).", "r²SCAN relaxation in a fixed cell (47 atoms, 3×3×3 k-mesh, 5 steps): 43 s on 16 vCPUs (AMD EPYC).", "r²SCAN single point, 4 runs (47 atoms): from 26 s (3×3×3 k-mesh) to 2.3 min (3×3×3 k-mesh, spin-polarised) on 16 vCPUs (AMD EPYC), summing to 6.8 min.", "r²SCAN single point, 2 runs (12 atoms): 14 s (108 k-points) and 54 s (864 k-points) on 4 vCPUs (AMD EPYC).", "r²SCAN relaxation in a fixed cell, 2 runs (3×3×3 k-mesh, 5 steps): 68 s (47 atoms) and 1.8 min (48 atoms) on 16 vCPUs (Intel Xeon).", "r²SCAN single point, 3 runs (47 atoms): from 5.0 min (6×6×6 k-mesh) to 6.2 min (3×3×3 k-mesh, spin-polarised) on 16 vCPUs (Intel Xeon), summing to 16 min.", "Together these used 7.4 vCPU-hours.", "Its runs, timed or not, include those on the perfect crystal, but not any shared ones behind its element's energy.", "Besides those, the learned potential PET-OMat, relaxations with an atom of another element moved into the empty site: 5 min on 16 vCPUs (AMD EPYC), for 64 vacancies at once."]}}